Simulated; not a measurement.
{"material": "amorphous Si₄₇Ta₃₃Sc₂₀ oxide", "family": "silicate, aluminate and oxynitride glasses", "design": {"Al": 0, "Mg": 0, "Sr": 0, "La": 0, "Y": 0, "Sc": 20, "Ta": 33, "Ti": 0, "nitrogen": 0}, "nominal_atomic_percent": {"Si": 15.33, "Ta": 10.77, "Sc": 6.53, "O": 67.37}, "method": "A learned potential (a NEP fitted to r²SCAN) cooled 16 melts of about 400 atoms from 3677 K at 7 K/ps in LAMMPS. Anions were kept from pairing in the melts, and any percentage of N in the name is of the anions. The densities and neighbours are the potential's, at 300 K, over the 16 that stayed amorphous. The mean coordination counts the anions around a cation, which lie within 2.75 Å of Sc, 2.1 Å of Si and 2.6 Å of Ta. The neighbours are counted in the same way. The rest are means over small cells, which the potential quenched faster. r²SCAN in the DFT code relaxed the atoms without spin, in a cell whose volume the potential had set, and HSE06 was run on the result. A gap lies between a cell's highest filled and lowest empty levels at Γ, so tail and defect states count. The formation energy is from the elements' crystals and O₂ and N₂ molecules, with no correction. The quench is many orders of magnitude faster than any real melt's, and the glass has no hydrogen or pores, so a deposited film may be denser or lighter. This composition may crystallise or unmix when it is really melted.", "check_against_measurements": {"summary": "This method's density was compared with 56 measurements on bulk silicate, aluminate and oxynitride glasses, of which 23 were new after the potential's last refit. It was 4% low on average and 11% low at worst, in the only glass with Ta, and a change between two glasses was off by 3.7% (root mean square). Only one glass had Ti, and every one with nitrogen also had Mg, Sr, Sc, Y or La. The number density is the same quantity over the known mean mass, so it has the same errors. No deposited film was compared, and nor was any gap, formation energy or coordination number.", "properties": {"density": {"bar": "met", "least_change_taken_as_resolved": "8%"}, "number density": {"bar": "met", "least_change_taken_as_resolved": "8%"}}}, "density_g_per_cm3": {"mean": 4.231, "standard_error": 0.022}, "atoms_per_nm3": {"mean": 67.929, "standard_error": 0.344}, "mean_coordination": {"mean": 4.778, "standard_error": 0.014}, "formation_energy_ev_per_atom": {"mean": -3.047, "standard_error": 0.006}, "r2scan_gap_ev": {"mean": 4.085, "standard_error": 0.053}, "hse06_gap_ev": {"mean": 5.205, "standard_error": 0.055}, "each_glass_density_g_per_cm3": [4.346, 4.199, 4.17, 4.145, 4.322, 4.251, 4.142, 4.168, 4.27, 4.322, 4.239, 4.024, 4.254, 4.369, 4.24, 4.23], "neighbours": {"Sc": {"O": {"number": 5.608, "distance_angstrom": 2.149}}, "Si": {"O": {"number": 4.001, "distance_angstrom": 1.629}}, "Ta": {"O": {"number": 5.381, "distance_angstrom": 1.974}}}, "small_cells": {"asked": 6, "relaxed": 6, "with_hse06": 6, "whose_relaxation_ended_early": 0, "with_crystalline_order": 0}, "run_times": ["a learned potential's quench at 7 K/ps in LAMMPS, 4 melts to a run, 4 runs (399 to 402 atoms): 2,852 to 2,898 s each on 4 vCPUs (AMD EPYC).", "a learned potential's quench of 6 small cells in LAMMPS (80 atoms): 245 s on 4 vCPUs (AMD EPYC).", "r²SCAN relaxation, 6 runs (79 to 83 atoms): 32 to 65 s each on 16 vCPUs (AMD EPYC, Intel Xeon).", "r²SCAN single point, 6 runs (79 to 83 atoms): 5 to 6 s each on 16 vCPUs (AMD EPYC).", "HSE06 single point, 6 runs (79 to 83 atoms): 13 to 23 s each on 16 vCPUs (AMD EPYC, Intel Xeon)."]}